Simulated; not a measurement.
{"formula": "RbCu2MnCl8", "space_group": "P-1", "property": "relaxed structure and formation energy", "method": {"name": "r²SCAN+U+rVV10 (U = 1.7 eV on Mn)", "program": "dft", "known_error": "On oxides and halides with a U in our tests, it missed measured formation enthalpies by 0.03 eV per atom and volumes by 2% on average. Its competing phases and elements may have used any of our builds. Put on one zero, their energies agreed within 0.13 meV per atom in nine of ten, but about one magnetic run in fifty ended in another state."}, "notes": ["A learned potential took the relaxation's first steps, and DFT finished it. No distortion of lower symmetry was looked for, except any that an order of spins or orbitals brings, so the crystal may be unstable against one.", "The hull is built from a list of measured and predicted phases of these elements, in the same method. Most of those were relaxed by a learned potential and then loosely by DFT, which in a few left the potential's cell as it was.", "The energies of the metals with a U, and of O₂, F₂ and Cl₂, each have a shift that is fitted to measured formation enthalpies.", "A label such as Cl1 counts that element's sites, in the structure's order.", "The formation energy is relative to bcc Rb, fcc Cu, Mn's fitted energy and Cl₂'s fitted energy.", "Our list of phases has no other structure of this formula, so none was compared.", "r²SCAN binds monovalent Cu in halides too weakly against divalent Cu and the metal, by 0.3 to 0.5 eV for each Cu atom in our tests against measurement. So it makes the real CuCl, CuBr and CuI unstable, and halides with less Cu too stable.", "Its gap is called direct or indirect in the zone of the magnetic cell, which is twice as large as the crystal's primitive cell and folds its bands.", "r²SCAN+U+rVV10 can choose the wrong magnetic order, or give one to a crystal that really has none."], "caution": "Some of these results are doubtful; see the notes after them.", "values": {"formation_energy_eV_per_atom": -1.137, "energy_above_hull_meV_per_atom": 59, "band_gap_eV": 0.44, "gap_is_direct": false, "least_direct_gap_eV": 0.46, "density_g_per_cm3": 3.12, "volume_Å3_per_atom": 24.47, "magnetic_order": "antiferromagnetic", "kind_of_order_is_decided_in_this_method": true, "net_moment_μB_per_formula_unit": 0.0, "dimensions_of_bonding": 3, "is_polar": false, "nearest_neighbours_Å": {"Cu–Cl": 2.29, "Mn–Cl": 2.31, "Rb–Cl": 3.34}, "neighbours": {"Rb": "10 Cl (8 at 3.34 to 3.43 and 2 at 4.03 Å) [2 more Cl at 4.46 Å]", "Cu": "5 Cl at 2.29 to 2.44 Å [CuCl₅ square pyramid]", "Mn": "6 Cl (4 at 2.31 and 2 at 2.59 Å) [MnCl₆ octahedron, uneven bonds, angles 87 to 93°]", "Cl1": "1 Cu at 2.44 Å, 1 Mn at 2.59 Å (Cu–Cl–Mn 126°) and 2 Rb at 3.39 and 4.03 Å", "Cl2": "1 Mn at 2.31 Å, 1 Cu at 2.34 Å (Mn–Cl–Cu 88°) and 1 Rb at 3.43 Å", "Cl3": "1 Cu at 2.31 Å and 1 Mn at 2.31 Å (Cu–Cl–Mn 88°)", "Cl4": "2 Cu at 2.29 and 2.31 Å (95° apart) and 2 Rb at 3.34 and 3.43 Å"}, "shortest_distances_of_other_pairs_Å": {"Cu–Mn": 3.23, "Cu–Cu": 3.38}, "lowest_mixture_of_other_formulas": [{"formula": "CuCl2", "space_group": "C2/m", "share_of_atoms": 0.5, "formation_energy_eV_per_atom": -0.73, "structure_is_from": "the Materials Project"}, {"formula": "Rb2MnCl6", "space_group": "Fm-3m", "share_of_atoms": 0.375, "formation_energy_eV_per_atom": -1.671, "structure_is_from": "the Materials Project"}, {"formula": "MnCl2", "space_group": "R-3m", "share_of_atoms": 0.125, "formation_energy_eV_per_atom": -1.635, "structure_is_from": "the Materials Project"}], "energy_above_that_mixture_meV_per_atom": 59}, "structure": {"cell": {"a": 5.822, "b": 6.34, "c": 8.51, "alpha": 73.6, "beta": 77.04, "gamma": 86.08}, "sites": [["Rb", "1a", 0, 0, 0], ["Cu", "2i", 0.5444, 0.5017, 0.7962], ["Mn", "1g", 0, 0.5, 0.5], ["Cl", "2i", 0.1372, 0.5213, 0.7639], ["Cl", "2i", 0.2665, 0.7655, 0.3289], ["Cl", "2i", 0.29, 0.2439, 0.4503], ["Cl", "2i", 0.474, 0.2454, 0.0524]], "relaxed_in": "r²SCAN+U+rVV10 (U = 1.7 eV on Mn)", "before_relaxation": {"source": "a calculated one from the Alexandria database", "space_group": "P-1", "cell": {"a": 6.073, "b": 6.938, "c": 8.358, "alpha": 73.64, "beta": 82.36, "gamma": 87.75}, "sites": [["Rb", "1a", 0, 0, 0], ["Cu", "2i", 0.4987, 0.5151, 0.8107], ["Mn", "1g", 0, 0.5, 0.5], ["Cl", "2i", 0.124, 0.4934, 0.7552], ["Cl", "2i", 0.1781, 0.7912, 0.3738], ["Cl", "2i", 0.3116, 0.3175, 0.4345], ["Cl", "2i", 0.4893, 0.2477, 0.0376]]}}, "notes_on_the_results": {"notes": ["The crystal's relaxation moved far from the starting structure.", "Through its 5 Cl, Cu shares edges with 1 Cu and 1 Mn, and a corner with 1 Mn. Through its 6 Cl, Mn shares edges with 2 Cu, and corners with 2 Cu. That count leaves out Rb.", "Occupations of the d shells' natural orbitals, out of 1 for each spin, with U = 1.7 eV on Mn: Mn, majority 1.00 × 3, 0.99, 0.61 and minority 0.24, 0.16, 0.06, 0.05 × 2.", "The electrons with a U may settle in several states, and this is the lowest that a search found in this cell.", "The crystal has moments on Cu, which has no U, and in our tests on such compounds the gap in r²SCAN+U+rVV10 was typically a third of HSE06's."]}, "run_times": {"relaxation_and_ground_state": ["The learned potential PET-OMat, first guess at the structure, which DFT may not use (12 atoms): 7 s on 4 vCPUs (Intel Xeon).", "r²SCAN+U+rVV10 single point, 37 runs (spin-polarised): from 6 s (12 atoms, 36 k-points) to 37 s (24 atoms, 72 k-points) on 16 vCPUs, summing to 11 min.", "r²SCAN+U+rVV10 search for the lowest filling of the orbitals (12 atoms, 12 k-points, spin-polarised, light settings): 38 s on 4 vCPUs (AMD EPYC).", "r²SCAN+U+rVV10 search for the lowest filling of the orbitals (24 atoms, 8 k-points, spin-polarised, light settings): 27 s on 16 vCPUs (Intel Xeon).", "r²SCAN+U+rVV10 relaxation, 2 runs (12 atoms, spin-polarised): 36 s (75 k-points, 2 steps) and 56 s (60 k-points, 13 steps) on 16 vCPUs (Intel Xeon).", "r²SCAN+U+rVV10 single point with band energies, 2 runs (24 atoms, 72 k-points, spin-polarised): 79 s (bands at 52 k-points) and 2.7 min (bands at 155 k-points) on 16 vCPUs (Intel Xeon).", "Together these used 4.5 vCPU-hours."]}}